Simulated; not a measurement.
{"material": "amorphous Ga₀.₈Si₀.₂O₀.₉₇N₀.₄₂ on 4H-SiC", "family": "amorphous insulators on GaN and silicon carbide", "design": {"channel": "4H-SiC", "host": "Ga", "guest": "Si", "share": 0.2, "nitrogen": 0.3}, "what": "one periodic stack of amorphous Ga₀.₈Si₀.₂O₀.₉₇N₀.₄₂ and 4H-SiC(0001), with two interfaces", "formula": "Ga40C120H24N24O56Si130", "method": "Quenched from the melt with the learned potential PET-MAD, and partly relaxed in r²SCAN with the channel's inner planes held. The barriers use this stack's line-up, HSE06 edges for the channel, and dielectric-dependent PBE0 edges for the vibrating glass. The channel is two mirrored halves, whose backs are capped with hydrogen and face each other across a gap.", "check_against_measurements": {"summary": "Barriers for holes were compared with 18 photoemission values from three groups, mostly of simple oxides on GaN. A change of insulator within one group's values was 0.63 eV off, against 1.03 eV for predicting no change, but among the metal oxides alone it was hardly better than predicting no change. Barriers for electrons failed the same check (1.6 eV off, no better than no change), and oxynitrides, the interface's own dipole and the other properties are unchecked.", "properties": {"barrier for holes": {"bar": "missed, with an error in a change of 0.63 eV, where 0.5 was allowed and predicting no change gives 1.03", "least_change_taken_as_resolved": "0.65 eV"}}, "failed": {"barrier for electrons": "an error in a change of 1.63 eV, against a bar of 0.50 and 1.60 for predicting no change"}}, "known_limit": "Against 12 measured cases on GaN and SiC, ten of this method's conduction edges were within about 0.8 eV, as often high as low. MgO's was about 3 eV too low, and that of an oxide of Al and Ti 1.5 eV too high. So a change in the barrier for electrons between insulators was no better than predicting none.", "caveats": ["By our own rule, a cell is partly crystallised if its cations' strongest Bragg peak is over half a perfect crystal's. Glassy ones have 0.15 to 0.4 of it, and some lie between.", "The hybrid's gaps of these glasses can miss those of real films by about 2 eV either way. Silica's is 9.9 eV against a measured 8.9 (Afanas'ev and Stesmans, 2000), and MgO's barriers on GaN are 2.3 eV for holes and 0.1 for electrons, against a measured 1.2 and 2.8 (Supardan and colleagues, 2019)."], "quench_ps": 14.1, "partly_crystallised": false, "strongest_bragg_peak_of_the_cations": 0.24, "barriers_ev": {"electrons": -0.873, "holes": 1.74}, "r2scan_gap_at_one_k_point_ev": 1.663, "largest_force_left_ev_angstrom": 0.06, "structure_from_learned_potential": {"lattice_angstrom": [[9.228, 5.328, 0.0], [-9.228, 5.328, 0.0], [0.0, 0.0, 45.397]], "sites_fractional": [["Si", 0.001, 0.5007, 0.6034], ["Si", 0.1667, 0.8329, 0.603], ["Si", 0.997, 0.9989, 0.6036], ["Si", 0.168, 0.3331, 0.6035], ["Si", 0.3362, 0.6673, 0.6015], ["Si", 0.3277, 0.164, 0.6055], ["Si", 0.5024, 0.5001, 0.6032], ["Si", 0.6642, 0.8383, 0.606], ["Si", 0.4961, 0.0025, 0.604], ["Si", 0.6673, 0.331, 0.6039], ["Si", 0.8377, 0.668, 0.6026], ["Si", 0.8322, 0.1668, 0.6037], ["C", 0.1676, 0.6652, 0.5894], ["C", 0.3305, 0.001, 0.5897], ["C", 0.1648, 0.1666, 0.5902], ["C", 0.3343, 0.4991, 0.5895], ["C", 0.4995, 0.8354, 0.5899], ["C", 0.4982, 0.3302, 0.5906], ["C", 0.6695, 0.671, 0.5911], ["C", 0.8308, 0.9999, 0.5903], ["C", 0.6664, 0.1655, 0.5899], ["C", 0.8348, 0.5001, 0.5893], ["C", 0.0006, 0.8342, 0.5894], ["C", 0.0007, 0.3338, 0.5905], ["Si", 0.1666, 0.6663, 0.5479], ["Si", 0.3328, 0.0006, 0.5484], ["Si", 0.1666, 0.1667, 0.5484], ["Si", 0.3334, 0.4994, 0.5479], ["Si", 0.5003, 0.834, 0.5483], ["Si", 0.4994, 0.3322, 0.5488], ["Si", 0.6676, 0.668, 0.5487], ["Si", 0.8322, 0.9996, 0.5485], ["Si", 0.6665, 0.1663, 0.5484], ["Si", 0.8336, 0.5, 0.548], ["Si", 1.0, 0.8336, 0.548], ["Si", 0.9999, 0.3334, 0.5483], ["C", 0.1667, 0.5, 0.5345], ["C", 0.3333, 0.8333, 0.5345], ["C", 0.1667, 1.0, 0.5345], ["C", 0.3333, 0.3333, 0.5345], ["C", 0.5, 0.6667, 0.5345], ["C", 0.5, 0.1667, 0.5345], ["C", 0.6667, 0.5, 0.5345], ["C", 0.8333, 0.8333, 0.5345], ["C", 0.6667, 1.0, 0.5345], ["C", 0.8333, 0.3333, 0.5345], ["C", 0.0, 0.6667, 0.5345], ["C", 0.0, 0.1667, 0.5345], ["Si", 0.1667, 0.5, 0.4927], ["Si", 0.3333, 0.8333, 0.4927], ["Si", 0.1667, 1.0, 0.4927], ["Si", 0.3333, 0.3333, 0.4927], ["Si", 0.5, 0.6667, 0.4927], ["Si", 0.5, 0.1667, 0.4927], ["Si", 0.6667, 0.5, 0.4927], ["Si", 0.8333, 0.8333, 0.4927], ["Si", 0.6667, 1.0, 0.4927], ["Si", 0.8333, 0.3333, 0.4927], ["Si", 0.0, 0.6667, 0.4927], ["Si", 0.0, 0.1667, 0.4927], ["C", 0.1667, 0.6667, 0.4788], ["C", 0.3333, 0.0, 0.4788], ["C", 0.1667, 0.1667, 0.4788], ["C", 0.3333, 0.5, 0.4788], ["C", 0.5, 0.8333, 0.4788], ["C", 0.5, 0.3333, 0.4788], ["C", 0.6667, 0.6667, 0.4788], ["C", 0.8333, 0.0, 0.4788], ["C", 0.6667, 0.1667, 0.4788], ["C", 0.8333, 0.5, 0.4788], ["C", 0.0, 0.8333, 0.4788], ["C", 0.0, 0.3333, 0.4788], ["Si", 0.1667, 0.6667, 0.4373], ["Si", 0.3333, 0.0, 0.4373], ["Si", 0.1667, 0.1667, 0.4373], ["Si", 0.3333, 0.5, 0.4373], ["Si", 0.5, 0.8333, 0.4373], ["Si", 0.5, 0.3333, 0.4373], ["Si", 0.6667, 0.6667, 0.4373], ["Si", 0.8333, 0.0, 0.4373], ["Si", 0.6667, 0.1667, 0.4373], ["Si", 0.8333, 0.5, 0.4373], ["Si", 0.0, 0.8333, 0.4373], ["Si", 0.0, 0.3333, 0.4373], ["C", 1.0, 0.5, 0.4235], ["C", 0.1667, 0.8333, 0.4235], ["C", 0.0, 0.0, 0.4235], ["C", 0.1667, 0.3333, 0.4235], ["C", 0.3333, 0.6667, 0.4235], ["C", 0.3333, 0.1667, 0.4235], ["C", 0.5, 0.5, 0.4235], ["C", 0.6667, 0.8333, 0.4235], ["C", 0.5, 1.0, 0.4235], ["C", 0.6667, 0.3333, 0.4235], ["C", 0.8333, 0.6667, 0.4235], ["C", 0.8333, 0.1667, 0.4235], ["Si", 1.0, 0.5, 0.3818], ["Si", 0.1667, 0.8333, 0.3818], ["Si", 0.0, 0.0, 0.3818], ["Si", 0.1667, 0.3333, 0.3818], ["Si", 0.3333, 0.6667, 0.3818], ["Si", 0.3333, 0.1667, 0.3818], ["Si", 0.5, 0.5, 0.3818], ["Si", 0.6667, 0.8333, 0.3818], ["Si", 0.5, 1.0, 0.3818], ["Si", 0.6667, 0.3333, 0.3818], ["Si", 0.8333, 0.6667, 0.3818], ["Si", 0.8333, 0.1667, 0.3818], ["C", 0.1667, 0.6667, 0.3679], ["C", 0.3333, 0.0, 0.3679], ["C", 0.1667, 0.1667, 0.3679], ["C", 0.3333, 0.5, 0.3679], ["C", 0.5, 0.8333, 0.3679], ["C", 0.5, 0.3333, 0.3679], ["C", 0.6667, 0.6667, 0.3679], ["C", 0.8333, 0.0, 0.3679], ["C", 0.6667, 0.1667, 0.3679], ["C", 0.8333, 0.5, 0.3679], ["C", 0.0, 0.8333, 0.3679], ["C", 0.0, 0.3333, 0.3679], ["H", 0.1667, 0.6667, 0.3443], ["H", 0.3333, 0.0, 0.3443], ["H", 0.1667, 0.1667, 0.3443], ["H", 0.3333, 0.5, 0.3443], ["H", 0.5, 0.8333, 0.3443], ["H", 0.5, 0.3333, 0.3443], ["H", 0.6667, 0.6667, 0.3443], ["H", 0.8333, 0.0, 0.3443], ["H", 0.6667, 0.1667, 0.3443], ["H", 0.8333, 0.5, 0.3443], ["H", 0.0, 0.8333, 0.3443], ["H", 0.0, 0.3333, 0.3443], ["Si", 0.9979, 0.5036, 0.0015], ["Si", 0.1686, 0.8374, 0.0004], ["Si", 0.0053, 0.0078, 0.9986], ["Si", 0.1664, 0.3376, 0.9996], ["Si", 0.3328, 0.6719, 0.9998], ["Si", 0.335, 0.1741, 0.9999], ["Si", 0.5012, 0.5055, 1.0], ["Si", 0.6644, 0.8409, 0.9959], ["Si", 0.5006, 0.0062, 0.9985], ["Si", 0.6619, 0.3382, 0.0018], ["Si", 0.837, 0.6782, 0.9967], ["Si", 0.8315, 0.1723, 0.999], ["C", 0.1658, 0.6694, 0.0144], ["C", 0.335, 0.006, 0.0133], ["C", 0.1673, 0.1718, 0.0139], ["C", 0.3334, 0.5048, 0.0134], ["C", 0.5002, 0.8385, 0.0127], ["C", 0.4979, 0.3385, 0.0154], ["C", 0.6686, 0.6753, 0.0115], ["C", 0.8343, 0.0042, 0.0113], ["C", 0.666, 0.1708, 0.0142], ["C", 0.833, 0.5081, 0.0132], ["C", 0.0015, 0.8398, 0.013], ["C", 0.9997, 0.3366, 0.014], ["Si", 0.1666, 0.667, 0.0556], ["Si", 0.3341, 0.0013, 0.055], ["Si", 0.1667, 0.1674, 0.0553], ["Si", 0.3333, 0.5007, 0.0551], ["Si", 0.5005, 0.8343, 0.0547], ["Si", 0.4993, 0.3338, 0.056], ["Si", 0.6674, 0.6688, 0.0542], ["Si", 0.8333, 0.0003, 0.0542], ["Si", 0.6664, 0.1668, 0.0553], ["Si", 0.8334, 0.5021, 0.0551], ["Si", 0.9997, 0.8344, 0.0548], ["Si", 0.9998, 0.3335, 0.0554], ["C", 0.1667, 0.5, 0.0692], ["C", 0.3333, 0.8333, 0.0692], ["C", 0.1667, 1.0, 0.0692], ["C", 0.3333, 0.3333, 0.0692], ["C", 0.5, 0.6667, 0.0692], ["C", 0.5, 0.1667, 0.0692], ["C", 0.6667, 0.5, 0.0692], ["C", 0.8333, 0.8333, 0.0692], ["C", 0.6667, 1.0, 0.0692], ["C", 0.8333, 0.3333, 0.0692], ["C", 0.0, 0.6667, 0.0692], ["C", 0.0, 0.1667, 0.0692], ["Si", 0.1667, 0.5, 0.1109], ["Si", 0.3333, 0.8333, 0.1109], ["Si", 0.1667, 1.0, 0.1109], ["Si", 0.3333, 0.3333, 0.1109], ["Si", 0.5, 0.6667, 0.1109], ["Si", 0.5, 0.1667, 0.1109], ["Si", 0.6667, 0.5, 0.1109], ["Si", 0.8333, 0.8333, 0.1109], ["Si", 0.6667, 1.0, 0.1109], ["Si", 0.8333, 0.3333, 0.1109], ["Si", 0.0, 0.6667, 0.1109], ["Si", 0.0, 0.1667, 0.1109], ["C", 0.1667, 0.6667, 0.1248], ["C", 0.3333, 0.0, 0.1248], ["C", 0.1667, 0.1667, 0.1248], ["C", 0.3333, 0.5, 0.1248], ["C", 0.5, 0.8333, 0.1248], ["C", 0.5, 0.3333, 0.1248], ["C", 0.6667, 0.6667, 0.1248], ["C", 0.8333, 0.0, 0.1248], ["C", 0.6667, 0.1667, 0.1248], ["C", 0.8333, 0.5, 0.1248], ["C", 0.0, 0.8333, 0.1248], ["C", 0.0, 0.3333, 0.1248], ["Si", 0.1667, 0.6667, 0.1664], ["Si", 0.3333, 0.0, 0.1664], ["Si", 0.1667, 0.1667, 0.1664], ["Si", 0.3333, 0.5, 0.1664], ["Si", 0.5, 0.8333, 0.1664], ["Si", 0.5, 0.3333, 0.1664], ["Si", 0.6667, 0.6667, 0.1664], ["Si", 0.8333, 0.0, 0.1664], ["Si", 0.6667, 0.1667, 0.1664], ["Si", 0.8333, 0.5, 0.1664], ["Si", 0.0, 0.8333, 0.1664], ["Si", 0.0, 0.3333, 0.1664], ["C", 1.0, 0.5, 0.1801], ["C", 0.1667, 0.8333, 0.1801], ["C", 0.0, 0.0, 0.1801], ["C", 0.1667, 0.3333, 0.1801], ["C", 0.3333, 0.6667, 0.1801], ["C", 0.3333, 0.1667, 0.1801], ["C", 0.5, 0.5, 0.1801], ["C", 0.6667, 0.8333, 0.1801], ["C", 0.5, 1.0, 0.1801], ["C", 0.6667, 0.3333, 0.1801], ["C", 0.8333, 0.6667, 0.1801], ["C", 0.8333, 0.1667, 0.1801], ["Si", 1.0, 0.5, 0.2219], ["Si", 0.1667, 0.8333, 0.2219], ["Si", 0.0, 0.0, 0.2219], ["Si", 0.1667, 0.3333, 0.2219], ["Si", 0.3333, 0.6667, 0.2219], ["Si", 0.3333, 0.1667, 0.2219], ["Si", 0.5, 0.5, 0.2219], ["Si", 0.6667, 0.8333, 0.2219], ["Si", 0.5, 1.0, 0.2219], ["Si", 0.6667, 0.3333, 0.2219], ["Si", 0.8333, 0.6667, 0.2219], ["Si", 0.8333, 0.1667, 0.2219], ["C", 0.1667, 0.6667, 0.2357], ["C", 0.3333, 0.0, 0.2357], ["C", 0.1667, 0.1667, 0.2357], ["C", 0.3333, 0.5, 0.2357], ["C", 0.5, 0.8333, 0.2357], ["C", 0.5, 0.3333, 0.2357], ["C", 0.6667, 0.6667, 0.2357], ["C", 0.8333, 0.0, 0.2357], ["C", 0.6667, 0.1667, 0.2357], ["C", 0.8333, 0.5, 0.2357], ["C", 0.0, 0.8333, 0.2357], ["C", 0.0, 0.3333, 0.2357], ["H", 0.1667, 0.6667, 0.2593], ["H", 0.3333, 0.0, 0.2593], ["H", 0.1667, 0.1667, 0.2593], ["H", 0.3333, 0.5, 0.2593], ["H", 0.5, 0.8333, 0.2593], ["H", 0.5, 0.3333, 0.2593], ["H", 0.6667, 0.6667, 0.2593], ["H", 0.8333, 0.0, 0.2593], ["H", 0.6667, 0.1667, 0.2593], ["H", 0.8333, 0.5, 0.2593], ["H", 0.0, 0.8333, 0.2593], ["H", 0.0, 0.3333, 0.2593], ["O", 0.6801, 0.0449, 0.7028], ["Ga", 0.9751, 0.5516, 0.8982], ["Ga", 0.8262, 0.3269, 0.6609], ["N", 0.007, 0.1357, 0.6887], ["O", 0.8485, 0.6988, 0.9608], ["O", 0.9972, 0.4241, 0.7542], ["O", 0.4827, 0.0063, 0.6393], ["O", 0.7373, 0.0751, 0.9063], ["O", 0.067, 0.7713, 0.7901], ["O", 0.9205, 0.2568, 0.87], ["O", 0.7062, 0.4297, 0.8535], ["N", 0.3068, 0.076, 0.8673], ["N", 0.513, 0.3621, 0.9129], ["O", 0.4952, 0.6524, 0.6866], ["N", 0.9112, 0.9072, 0.8939], ["O", 0.3452, 0.3219, 0.6945], ["N", 0.6475, 0.3396, 0.9646], ["O", 0.7568, 0.9449, 0.851], ["Ga", 0.431, 0.9941, 0.8725], ["O", 0.3991, 0.8258, 0.6826], ["Ga", 0.1629, 0.4975, 0.947], ["O", 0.3026, 0.1475, 0.6418], ["O", 0.6382, 0.9199, 0.7913], ["Si", 0.7785, 0.9212, 0.7788], ["Ga", 0.3162, 0.6875, 0.8884], ["O", 0.7407, 0.1874, 0.8172], ["Ga", 0.3241, 0.9501, 0.6627], ["Ga", 0.6535, 0.4848, 0.656], ["Ga", 0.3558, 0.2521, 0.8904], ["N", 0.8629, 0.3316, 0.7033], ["O", 0.9874, 0.0009, 0.6393], ["N", 0.1836, 0.7505, 0.7374], ["Ga", 0.3724, 0.4948, 0.7127], ["Ga", 0.2515, 0.8148, 0.933], ["Ga", 0.115, 0.9912, 0.8843], ["O", 0.8071, 0.432, 0.806], ["Si", 0.7703, 0.2233, 0.8888], ["Ga", 0.3146, 0.7128, 0.7172], ["O", 0.6309, 0.1745, 0.8656], ["N", 0.4217, 0.8739, 0.9072], ["N", 0.0105, 0.6832, 0.6926], ["Ga", 0.1915, 0.1942, 0.6677], ["O", 0.6133, 0.6226, 0.872], ["N", 0.516, 0.2301, 0.8115], ["N", 0.1572, 0.6065, 0.9145], ["Ga", 0.6556, 0.8841, 0.7223], ["O", 0.3473, 0.6598, 0.6389], ["O", 0.0313, 0.8918, 0.7357], ["Ga", 0.492, 0.1485, 0.7742], ["O", 0.9905, 0.4886, 0.9647], ["O", 0.3738, 0.3464, 0.8542], ["O", 0.1661, 0.8322, 0.9652], ["N", 0.1622, 0.3308, 0.9608], ["Ga", 0.3659, 0.7186, 0.8236], ["O", 0.235, 0.9733, 0.6953], ["Ga", 0.8975, 0.7358, 0.7748], ["O", 0.839, 0.1741, 0.6406], ["O", 0.6599, 0.8543, 0.9597], ["Ga", 0.8612, 0.3115, 0.7855], ["O", 0.5123, 0.5059, 0.6388], ["Ga", 0.9749, 0.0232, 0.7244], ["Ga", 0.8785, 0.5797, 0.8346], ["Ga", 0.7345, 0.6522, 0.7208], ["O", 0.2276, 0.1913, 0.8008], ["N", 0.6796, 0.3382, 0.641], ["O", 0.0382, 0.0321, 0.9618], ["Ga", 0.8422, 0.0098, 0.6622], ["Si", 0.216, 0.8008, 0.7741], ["O", 0.3169, 0.6649, 0.9638], ["Ga", 0.3473, 0.1877, 0.8307], ["O", 0.3551, 0.9575, 0.7766], ["O", 0.0135, 0.5582, 0.8562], ["N", 0.4484, 0.897, 0.8402], ["N", 0.0086, 0.5099, 0.6434], ["Ga", 0.7871, 0.7889, 0.8614], ["O", 0.8571, 0.6359, 0.8988], ["Ga", 0.9471, 0.5277, 0.7226], ["Si", 0.1176, 0.8346, 0.7143], ["Ga", 0.5082, 0.3336, 0.7148], ["O", 0.0683, 0.1215, 0.8549], ["O", 0.4107, 0.2316, 0.7498], ["O", 0.4823, 0.7558, 0.7399], ["Si", 0.1779, 0.1858, 0.9486], ["O", 0.7834, 0.8339, 0.7039], ["Si", 0.0111, 0.6755, 0.6558], ["Ga", 0.9, 0.0684, 0.8784], ["O", 0.5615, 0.2027, 0.7042], ["Ga", 0.6706, 0.488, 0.8913], ["O", 0.1763, 0.3418, 0.6407], ["O", 0.496, 0.0028, 0.9624], ["Ga", 0.0763, 0.4249, 0.8473], ["N", 0.7296, 0.7469, 0.768], ["O", 0.4748, 0.6282, 0.8114], ["O", 0.8436, 0.5925, 0.7447], ["Ga", 0.0365, 0.3073, 0.7144], ["O", 0.179, 0.1737, 0.9121], ["N", 0.2837, 0.5682, 0.8555], ["Ga", 0.6396, 0.9885, 0.8282], ["O", 0.8154, 0.0111, 0.7471], ["O", 0.6855, 0.4956, 0.6944], ["Ga", 0.9313, 0.7982, 0.9271], ["Ga", 0.5963, 0.9528, 0.9362], ["O", 0.0951, 0.2088, 0.7433], ["O", 0.5445, 0.5215, 0.7335], ["Ga", 0.1762, 0.5029, 0.6596], ["Ga", 0.2723, 0.2743, 0.7633], ["O", 0.9268, 0.9966, 0.7967], ["Si", 0.4905, 0.7608, 0.6629], ["O", 0.5046, 0.4915, 0.964], ["N", 0.6536, 0.8573, 0.6442], ["N", 0.3382, 0.2003, 0.9616], ["Ga", 0.1661, 0.4747, 0.7779], ["O", 0.6859, 0.2056, 0.755], ["O", 0.1211, 0.8567, 0.9111], ["N", 0.0453, 0.3408, 0.8083], ["O", 0.8189, 0.1812, 0.9632], ["N", 0.8144, 0.3704, 0.9084], ["Ga", 0.052, 0.1609, 0.8161], ["Ga", 0.45, 0.5384, 0.8482], ["Si", 0.6941, 0.1912, 0.7178], ["Si", 0.5051, 0.348, 0.95], ["N", 0.3198, 0.4722, 0.7587], ["O", 0.2451, 0.6743, 0.7904], ["O", 0.8553, 0.6581, 0.64], ["N", 0.1981, 0.5022, 0.7007], ["Ga", 0.805, 0.3365, 0.9487], ["Ga", 0.516, 0.6241, 0.7696], ["O", 0.8592, 0.7343, 0.8298], ["Si", 0.6709, 0.2908, 0.8303], ["N", 0.1575, 0.8168, 0.6403]]}, "structure_after_r2scan": {"lattice_angstrom": [[9.228, 5.328, 0.0], [-9.228, 5.328, 0.0], [0.0, 0.0, 45.397]], "sites_fractional": [["Si", 0.0014, 0.4986, 0.6035], ["Si", 0.167, 0.831, 0.6036], ["Si", 0.9981, 0.998, 0.6036], ["Si", 0.1682, 0.3307, 0.6035], ["Si", 0.337, 0.665, 0.6018], ["Si", 0.328, 0.1619, 0.6056], ["Si", 0.5031, 0.4979, 0.6038], ["Si", 0.6649, 0.8357, 0.6062], ["Si", 0.4965, 0.0004, 0.6044], ["Si", 0.6675, 0.3291, 0.6044], ["Si", 0.8379, 0.6658, 0.603], ["Si", 0.8326, 0.1651, 0.6037], ["C", 0.1685, 0.6638, 0.5898], ["C", 0.3311, 0.9991, 0.59], ["C", 0.1654, 0.165, 0.5901], ["C", 0.335, 0.4973, 0.5898], ["C", 0.5, 0.8336, 0.5902], ["C", 0.4986, 0.3287, 0.5909], ["C", 0.6699, 0.6688, 0.5913], ["C", 0.8314, 0.9984, 0.5905], ["C", 0.6665, 0.1636, 0.5901], ["C", 0.835, 0.4985, 0.5895], ["C", 0.0009, 0.8327, 0.5898], ["C", 0.001, 0.3321, 0.5906], ["Si", 0.1668, 0.666, 0.548], ["Si", 0.3328, 0.0002, 0.5485], ["Si", 0.1667, 0.1665, 0.5484], ["Si", 0.3336, 0.499, 0.5481], ["Si", 0.5003, 0.8337, 0.5484], ["Si", 0.4994, 0.3318, 0.5489], ["Si", 0.6677, 0.6676, 0.5488], ["Si", 0.8322, 0.9992, 0.5486], ["Si", 0.6663, 0.1659, 0.5485], ["Si", 0.8337, 0.4996, 0.5481], ["Si", 0.0001, 0.8333, 0.5482], ["Si", 0.0, 0.3331, 0.5483], ["C", 0.1667, 0.5, 0.5345], ["C", 0.3333, 0.8333, 0.5345], ["C", 0.1667, 1.0, 0.5345], ["C", 0.3333, 0.3333, 0.5345], ["C", 0.5, 0.6667, 0.5345], ["C", 0.5, 0.1667, 0.5345], ["C", 0.6667, 0.5, 0.5345], ["C", 0.8333, 0.8333, 0.5345], ["C", 0.6667, 1.0, 0.5345], ["C", 0.8333, 0.3333, 0.5345], ["C", 0.0, 0.6667, 0.5345], ["C", 0.0, 0.1667, 0.5345], ["Si", 0.1667, 0.5, 0.4927], ["Si", 0.3333, 0.8333, 0.4927], ["Si", 0.1667, 1.0, 0.4927], ["Si", 0.3333, 0.3333, 0.4927], ["Si", 0.5, 0.6667, 0.4927], ["Si", 0.5, 0.1667, 0.4927], ["Si", 0.6667, 0.5, 0.4927], ["Si", 0.8333, 0.8333, 0.4927], ["Si", 0.6667, 1.0, 0.4927], ["Si", 0.8333, 0.3333, 0.4927], ["Si", 0.0, 0.6667, 0.4927], ["Si", 0.0, 0.1667, 0.4927], ["C", 0.1667, 0.6667, 0.4788], ["C", 0.3333, 0.0, 0.4788], ["C", 0.1667, 0.1667, 0.4788], ["C", 0.3333, 0.5, 0.4788], ["C", 0.5, 0.8333, 0.4788], ["C", 0.5, 0.3333, 0.4788], ["C", 0.6667, 0.6667, 0.4788], ["C", 0.8333, 0.0, 0.4788], ["C", 0.6667, 0.1667, 0.4788], ["C", 0.8333, 0.5, 0.4788], ["C", 0.0, 0.8333, 0.4788], ["C", 0.0, 0.3333, 0.4788], ["Si", 0.1667, 0.6667, 0.4373], ["Si", 0.3333, 0.0, 0.4373], ["Si", 0.1667, 0.1667, 0.4373], ["Si", 0.3333, 0.5, 0.4373], ["Si", 0.5, 0.8333, 0.4373], ["Si", 0.5, 0.3333, 0.4373], ["Si", 0.6667, 0.6667, 0.4373], ["Si", 0.8333, 0.0, 0.4373], ["Si", 0.6667, 0.1667, 0.4373], ["Si", 0.8333, 0.5, 0.4373], ["Si", 0.0, 0.8333, 0.4373], ["Si", 0.0, 0.3333, 0.4373], ["C", 1.0, 0.5, 0.4235], ["C", 0.1667, 0.8333, 0.4235], ["C", 0.0, 0.0, 0.4235], ["C", 0.1667, 0.3333, 0.4235], ["C", 0.3333, 0.6667, 0.4235], ["C", 0.3333, 0.1667, 0.4235], ["C", 0.5, 0.5, 0.4235], ["C", 0.6667, 0.8333, 0.4235], ["C", 0.5, 1.0, 0.4235], ["C", 0.6667, 0.3333, 0.4235], ["C", 0.8333, 0.6667, 0.4235], ["C", 0.8333, 0.1667, 0.4235], ["Si", 1.0, 0.5, 0.3818], ["Si", 0.1667, 0.8333, 0.3818], ["Si", 0.0, 0.0, 0.3818], ["Si", 0.1667, 0.3333, 0.3818], ["Si", 0.3333, 0.6667, 0.3818], ["Si", 0.3333, 0.1667, 0.3818], ["Si", 0.5, 0.5, 0.3818], ["Si", 0.6667, 0.8333, 0.3818], ["Si", 0.5, 1.0, 0.3818], ["Si", 0.6667, 0.3333, 0.3818], ["Si", 0.8333, 0.6667, 0.3818], ["Si", 0.8333, 0.1667, 0.3818], ["C", 0.1667, 0.6667, 0.3679], ["C", 0.3333, 0.0, 0.3679], ["C", 0.1667, 0.1667, 0.3679], ["C", 0.3333, 0.5, 0.3679], ["C", 0.5, 0.8333, 0.3679], ["C", 0.5, 0.3333, 0.3679], ["C", 0.6667, 0.6667, 0.3679], ["C", 0.8333, 0.0, 0.3679], ["C", 0.6667, 0.1667, 0.3679], ["C", 0.8333, 0.5, 0.3679], ["C", 0.0, 0.8333, 0.3679], ["C", 0.0, 0.3333, 0.3679], ["H", 0.1667, 0.6667, 0.3443], ["H", 0.3333, 0.0, 0.3443], ["H", 0.1667, 0.1667, 0.3443], ["H", 0.3333, 0.5, 0.3443], ["H", 0.5, 0.8333, 0.3443], ["H", 0.5, 0.3333, 0.3443], ["H", 0.6667, 0.6667, 0.3443], ["H", 0.8333, 0.0, 0.3443], ["H", 0.6667, 0.1667, 0.3443], ["H", 0.8333, 0.5, 0.3443], ["H", 0.0, 0.8333, 0.3443], ["H", 0.0, 0.3333, 0.3443], ["Si", 0.9966, 0.4991, 0.0015], ["Si", 0.1676, 0.8334, 0.0005], ["Si", 0.0039, 0.0033, 0.9991], ["Si", 0.1653, 0.3321, 0.9999], ["Si", 0.3308, 0.6675, 0.0001], ["Si", 0.3338, 0.1693, 0.0005], ["Si", 0.5005, 0.5013, 0.9999], ["Si", 0.6635, 0.8355, 0.9967], ["Si", 0.5, 0.0018, 0.9988], ["Si", 0.6613, 0.3344, 0.002], ["Si", 0.8363, 0.6733, 0.997], ["Si", 0.8307, 0.1678, 0.9996], ["C", 0.1645, 0.6657, 0.0144], ["C", 0.3343, 0.002, 0.0133], ["C", 0.1664, 0.1676, 0.0142], ["C", 0.3329, 0.5011, 0.0131], ["C", 0.4989, 0.8342, 0.0129], ["C", 0.4972, 0.335, 0.0154], ["C", 0.6678, 0.6707, 0.0116], ["C", 0.8334, 0.0003, 0.0116], ["C", 0.6652, 0.1673, 0.0143], ["C", 0.8323, 0.5042, 0.0132], ["C", 0.0007, 0.8359, 0.013], ["C", 0.9993, 0.3331, 0.0141], ["Si", 0.1662, 0.6663, 0.0556], ["Si", 0.3339, 0.0006, 0.0551], ["Si", 0.1665, 0.1668, 0.0556], ["Si", 0.3333, 0.5001, 0.0551], ["Si", 0.5, 0.8334, 0.0548], ["Si", 0.4992, 0.3333, 0.056], ["Si", 0.6672, 0.6678, 0.0543], ["Si", 0.8331, 0.9996, 0.0544], ["Si", 0.6661, 0.1662, 0.0554], ["Si", 0.8334, 0.5015, 0.0552], ["Si", 0.9996, 0.8336, 0.0549], ["Si", 0.9999, 0.3329, 0.0555], ["C", 0.1667, 0.5, 0.0692], ["C", 0.3333, 0.8333, 0.0692], ["C", 0.1667, 1.0, 0.0692], ["C", 0.3333, 0.3333, 0.0692], ["C", 0.5, 0.6667, 0.0692], ["C", 0.5, 0.1667, 0.0692], ["C", 0.6667, 0.5, 0.0692], ["C", 0.8333, 0.8333, 0.0692], ["C", 0.6667, 1.0, 0.0692], ["C", 0.8333, 0.3333, 0.0692], ["C", 0.0, 0.6667, 0.0692], ["C", 0.0, 0.1667, 0.0692], ["Si", 0.1667, 0.5, 0.1109], ["Si", 0.3333, 0.8333, 0.1109], ["Si", 0.1667, 1.0, 0.1109], ["Si", 0.3333, 0.3333, 0.1109], ["Si", 0.5, 0.6667, 0.1109], ["Si", 0.5, 0.1667, 0.1109], ["Si", 0.6667, 0.5, 0.1109], ["Si", 0.8333, 0.8333, 0.1109], ["Si", 0.6667, 1.0, 0.1109], ["Si", 0.8333, 0.3333, 0.1109], ["Si", 0.0, 0.6667, 0.1109], ["Si", 0.0, 0.1667, 0.1109], ["C", 0.1667, 0.6667, 0.1248], ["C", 0.3333, 0.0, 0.1248], ["C", 0.1667, 0.1667, 0.1248], ["C", 0.3333, 0.5, 0.1248], ["C", 0.5, 0.8333, 0.1248], ["C", 0.5, 0.3333, 0.1248], ["C", 0.6667, 0.6667, 0.1248], ["C", 0.8333, 0.0, 0.1248], ["C", 0.6667, 0.1667, 0.1248], ["C", 0.8333, 0.5, 0.1248], ["C", 0.0, 0.8333, 0.1248], ["C", 0.0, 0.3333, 0.1248], ["Si", 0.1667, 0.6667, 0.1664], ["Si", 0.3333, 0.0, 0.1664], ["Si", 0.1667, 0.1667, 0.1664], ["Si", 0.3333, 0.5, 0.1664], ["Si", 0.5, 0.8333, 0.1664], ["Si", 0.5, 0.3333, 0.1664], ["Si", 0.6667, 0.6667, 0.1664], ["Si", 0.8333, 0.0, 0.1664], ["Si", 0.6667, 0.1667, 0.1664], ["Si", 0.8333, 0.5, 0.1664], ["Si", 0.0, 0.8333, 0.1664], ["Si", 0.0, 0.3333, 0.1664], ["C", 1.0, 0.5, 0.1801], ["C", 0.1667, 0.8333, 0.1801], ["C", 0.0, 0.0, 0.1801], ["C", 0.1667, 0.3333, 0.1801], ["C", 0.3333, 0.6667, 0.1801], ["C", 0.3333, 0.1667, 0.1801], ["C", 0.5, 0.5, 0.1801], ["C", 0.6667, 0.8333, 0.1801], ["C", 0.5, 1.0, 0.1801], ["C", 0.6667, 0.3333, 0.1801], ["C", 0.8333, 0.6667, 0.1801], ["C", 0.8333, 0.1667, 0.1801], ["Si", 1.0, 0.5, 0.2219], ["Si", 0.1667, 0.8333, 0.2219], ["Si", 0.0, 0.0, 0.2219], ["Si", 0.1667, 0.3333, 0.2219], ["Si", 0.3333, 0.6667, 0.2219], ["Si", 0.3333, 0.1667, 0.2219], ["Si", 0.5, 0.5, 0.2219], ["Si", 0.6667, 0.8333, 0.2219], ["Si", 0.5, 1.0, 0.2219], ["Si", 0.6667, 0.3333, 0.2219], ["Si", 0.8333, 0.6667, 0.2219], ["Si", 0.8333, 0.1667, 0.2219], ["C", 0.1667, 0.6667, 0.2357], ["C", 0.3333, 0.0, 0.2357], ["C", 0.1667, 0.1667, 0.2357], ["C", 0.3333, 0.5, 0.2357], ["C", 0.5, 0.8333, 0.2357], ["C", 0.5, 0.3333, 0.2357], ["C", 0.6667, 0.6667, 0.2357], ["C", 0.8333, 0.0, 0.2357], ["C", 0.6667, 0.1667, 0.2357], ["C", 0.8333, 0.5, 0.2357], ["C", 0.0, 0.8333, 0.2357], ["C", 0.0, 0.3333, 0.2357], ["H", 0.1667, 0.6667, 0.2593], ["H", 0.3333, 0.0, 0.2593], ["H", 0.1667, 0.1667, 0.2593], ["H", 0.3333, 0.5, 0.2593], ["H", 0.5, 0.8333, 0.2593], ["H", 0.5, 0.3333, 0.2593], ["H", 0.6667, 0.6667, 0.2593], ["H", 0.8333, 0.0, 0.2593], ["H", 0.6667, 0.1667, 0.2593], ["H", 0.8333, 0.5, 0.2593], ["H", 0.0, 0.8333, 0.2593], ["H", 0.0, 0.3333, 0.2593], ["O", 0.6856, 0.0315, 0.7031], ["Ga", 0.9732, 0.5282, 0.8979], ["Ga", 0.8262, 0.3236, 0.6612], ["N", 0.0042, 0.124, 0.6892], ["O", 0.8467, 0.6884, 0.9608], ["O", 0.9954, 0.4038, 0.7547], ["O", 0.4838, 0.002, 0.6398], ["O", 0.7356, 0.0537, 0.907], ["O", 0.0664, 0.7553, 0.791], ["O", 0.9183, 0.2348, 0.871], ["O", 0.7035, 0.4002, 0.8536], ["N", 0.3044, 0.0555, 0.8678], ["N", 0.5076, 0.3469, 0.913], ["O", 0.4978, 0.6447, 0.6872], ["N", 0.908, 0.8828, 0.8927], ["O", 0.3432, 0.3067, 0.6945], ["N", 0.6465, 0.3341, 0.9646], ["O", 0.7504, 0.9178, 0.8511], ["Ga", 0.4266, 0.9718, 0.8732], ["O", 0.4005, 0.8154, 0.6834], ["Ga", 0.1593, 0.4851, 0.9475], ["O", 0.3022, 0.1435, 0.6417], ["O", 0.6322, 0.8954, 0.7918], ["Si", 0.7727, 0.8977, 0.779], ["Ga", 0.3165, 0.6697, 0.8886], ["O", 0.7385, 0.1605, 0.8178], ["Ga", 0.3259, 0.9381, 0.6634], ["Ga", 0.655, 0.4823, 0.6568], ["Ga", 0.3517, 0.2325, 0.8905], ["N", 0.864, 0.3211, 0.7036], ["O", 0.9905, 0.0024, 0.6393], ["N", 0.176, 0.7277, 0.7378], ["Ga", 0.3736, 0.4809, 0.7123], ["Ga", 0.2473, 0.7942, 0.9341], ["Ga", 0.1131, 0.9707, 0.8845], ["O", 0.8021, 0.4034, 0.8059], ["Si", 0.7671, 0.2001, 0.8893], ["Ga", 0.3132, 0.698, 0.7175], ["O", 0.6267, 0.1473, 0.8661], ["N", 0.4178, 0.8553, 0.9082], ["N", 0.0082, 0.6715, 0.6932], ["Ga", 0.1859, 0.1832, 0.6669], ["O", 0.6147, 0.5962, 0.8707], ["N", 0.5106, 0.1994, 0.8118], ["N", 0.1551, 0.5892, 0.9142], ["Ga", 0.6536, 0.8659, 0.7221], ["O", 0.3487, 0.6549, 0.6394], ["O", 0.0372, 0.884, 0.7358], ["Ga", 0.4891, 0.126, 0.7736], ["O", 0.9879, 0.4804, 0.9645], ["O", 0.3718, 0.3228, 0.8537], ["O", 0.1656, 0.8264, 0.9652], ["N", 0.1599, 0.3208, 0.9609], ["Ga", 0.3585, 0.6913, 0.8238], ["O", 0.2416, 0.9594, 0.6966], ["Ga", 0.8828, 0.705, 0.7811], ["O", 0.8391, 0.1713, 0.6408], ["O", 0.6565, 0.8418, 0.9605], ["Ga", 0.8583, 0.2856, 0.7854], ["O", 0.5143, 0.5037, 0.6395], ["Ga", 0.9705, 0.0047, 0.7241], ["Ga", 0.8743, 0.547, 0.835], ["Ga", 0.7371, 0.6369, 0.7237], ["O", 0.2245, 0.1672, 0.8002], ["N", 0.6788, 0.3346, 0.6417], ["O", 0.0367, 0.0251, 0.9624], ["Ga", 0.8423, 0.0092, 0.6616], ["Si", 0.2111, 0.7789, 0.7744], ["O", 0.3108, 0.6574, 0.9638], ["Ga", 0.3425, 0.1628, 0.8304], ["O", 0.3538, 0.9337, 0.7767], ["O", 0.0118, 0.5318, 0.8561], ["N", 0.4427, 0.8659, 0.8422], ["N", 0.0084, 0.5054, 0.6438], ["Ga", 0.7839, 0.7636, 0.8602], ["O", 0.8559, 0.6131, 0.8982], ["Ga", 0.9508, 0.5182, 0.7239], ["Si", 0.118, 0.8221, 0.7149], ["Ga", 0.5073, 0.3178, 0.7145], ["O", 0.0639, 0.1007, 0.8543], ["O", 0.412, 0.2153, 0.7499], ["O", 0.4801, 0.7398, 0.7404], ["Si", 0.1755, 0.1756, 0.9488], ["O", 0.7843, 0.8157, 0.7058], ["Si", 0.0106, 0.6697, 0.6563], ["Ga", 0.8953, 0.0437, 0.8778], ["O", 0.5624, 0.187, 0.7046], ["Ga", 0.6708, 0.4589, 0.8916], ["O", 0.1742, 0.3361, 0.6408], ["O", 0.4977, 0.997, 0.9626], ["Ga", 0.0758, 0.3981, 0.8476], ["N", 0.7237, 0.7233, 0.7686], ["O", 0.4691, 0.604, 0.8114], ["O", 0.8448, 0.5757, 0.7473], ["Ga", 0.0364, 0.2944, 0.7144], ["O", 0.1755, 0.1563, 0.9122], ["N", 0.2813, 0.5433, 0.8564], ["Ga", 0.6322, 0.9613, 0.8286], ["O", 0.8113, 0.9904, 0.748], ["O", 0.6867, 0.4835, 0.6954], ["Ga", 0.9276, 0.7754, 0.9263], ["Ga", 0.5917, 0.9372, 0.9371], ["O", 0.0908, 0.1909, 0.7436], ["O", 0.5419, 0.5036, 0.7338], ["Ga", 0.1756, 0.4962, 0.6597], ["Ga", 0.2689, 0.2529, 0.7627], ["O", 0.9191, 0.968, 0.7978], ["Si", 0.4924, 0.7524, 0.6632], ["O", 0.5028, 0.4838, 0.9639], ["N", 0.6553, 0.8532, 0.6447], ["N", 0.3359, 0.1934, 0.9621], ["Ga", 0.1622, 0.4514, 0.7779], ["O", 0.686, 0.1856, 0.755], ["O", 0.1178, 0.8367, 0.9111], ["N", 0.0422, 0.3168, 0.8084], ["O", 0.8187, 0.174, 0.9637], ["N", 0.8069, 0.3492, 0.9082], ["Ga", 0.0488, 0.1373, 0.8152], ["Ga", 0.4477, 0.5147, 0.8481], ["Si", 0.6968, 0.1776, 0.7177], ["Si", 0.502, 0.3392, 0.9503], ["N", 0.3163, 0.4512, 0.7587], ["O", 0.2378, 0.6504, 0.7908], ["O", 0.8558, 0.6546, 0.6405], ["N", 0.199, 0.4897, 0.7009], ["Ga", 0.8009, 0.3249, 0.9491], ["Ga", 0.5102, 0.6035, 0.7695], ["O", 0.8493, 0.698, 0.8273], ["Si", 0.6662, 0.2618, 0.83], ["N", 0.1568, 0.8122, 0.641]]}, "definitions": "The barrier for holes is the channel's valence edge less the insulator's, and that for electrons is the insulator's conduction edge less the channel's. By our own rule, the glass's valence edge passes over one filled level for every 20 anions, which in oxides usually puts it 0.2 to 0.7 eV under the highest, and with nitrogen can put it further. Its conduction edge passes over up to as many empty levels that are spread over fewer than ten atoms.", "run_times": ["r²SCAN and HSE06 on the channel's crystal (8 atoms): 8 s on 16 vCPUs (Intel Xeon).", "melt, quench and vibrations of the glass with PET-MAD, 6 runs (127 atoms): 2,746 to 3,170 s each on 4 vCPUs (AMD EPYC).", "r²SCAN relaxation of the glass in the DFT code, 6 runs (127 atoms): 212 to 664 s each on 16 vCPUs (Intel Xeon).", "levels of the glass in the DFT code, once with HSE06 and twice with dielectric-dependent PBE0, 6 runs (127 atoms): 625 to 911 s each on 16 vCPUs (Intel Xeon).", "melt and quench of the insulator on the channel with PET-MAD, 10 runs (298 atoms): 1,066 to 2,750 s each on 16 vCPUs (AMD EPYC, Intel Xeon).", "r²SCAN relaxation of the stack in the DFT code, 10 runs (394 atoms): 222 to 435 s each on 16 vCPUs (Intel Xeon)."]}